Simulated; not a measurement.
{"material": "amorphous Hf₇₈La₁₄Si₈ oxide", "nominal_atomic_percent": {"Hf": 26.62, "La": 4.78, "O": 65.87, "Si": 2.73}, "how_its_cells_were_made": "The learned potential PET-MAD-S 1.6 cooled 6 melts of about 99 atoms (starting temperature 4400 to 4500 K) at 97 to 99 K/ps, with its pressure corrected to DFT's, to 45% of their starting temperature, and then to 300 K in a few ps. VASP, in r²SCAN+rVV10 without spin, then relaxed each glass's atoms and volume at 0 K. Springs kept the hot anions from pairing. So fast a quench leaves more disorder than a real glass has, and the composition may really crystallise or unmix.", "cell": "Number 6 of 6. One cell's values scatter about the glass's.", "atoms_in_the_cell": {"Hf": 26, "La": 4, "O": 64, "Si": 3}, "structure": {"method": "A learned potential's quench, last relaxed in r²SCAN+rVV10 by our DFT code.", "cubic_cell_side_angstrom": 10.805, "positions_angstrom": {"Hf": [[4.16, 2.96, 10.11], [2.95, 9.15, 1.63], [6.61, 8.76, 2.92], [6.54, 1.08, 4.75], [6.32, 1.06, 1.19], [0.29, 1.18, 4.68], [1.0, 4.83, 2.39], [2.96, 9.4, 7.86], [2.81, 6.57, 10.26], [9.67, 9.74, 2.88], [3.83, 10.45, 4.95], [3.09, 2.08, 2.8], [0.31, 7.25, 8.08], [6.55, 9.82, 7.63], [8.32, 7.09, 5.32], [7.38, 6.87, 8.45], [8.0, 3.46, 10.21], [0.48, 4.26, 8.81], [6.36, 4.0, 7.37], [5.7, 8.95, 10.52], [9.87, 9.67, 6.66], [5.01, 6.8, 5.87], [8.84, 1.89, 6.76], [5.97, 5.77, 0.51], [10.71, 4.35, 5.56], [10.42, 2.23, 1.16]], "La": [[3.19, 2.7, 6.68], [7.88, 4.03, 3.21], [9.04, 10.34, 10.08], [1.57, 7.76, 4.82]], "O": [[4.8, 9.67, 8.82], [5.57, 0.22, 6.4], [8.45, 1.82, 0.64], [7.83, 2.77, 8.32], [4.38, 1.93, 1.35], [4.95, 2.89, 8.28], [3.0, 1.42, 9.81], [2.15, 0.63, 3.92], [0.82, 5.47, 7.06], [6.83, 1.99, 2.97], [8.01, 8.69, 6.59], [5.74, 7.0, 9.75], [7.13, 5.85, 6.63], [7.45, 8.73, 9.31], [6.69, 0.0, 10.36], [2.67, 7.41, 8.5], [3.69, 6.39, 4.3], [7.78, 10.26, 2.16], [8.52, 8.25, 3.65], [8.32, 0.39, 5.27], [10.12, 8.97, 8.55], [4.4, 1.65, 4.44], [10.64, 0.81, 6.63], [4.71, 4.86, 6.46], [6.35, 7.26, 4.44], [10.05, 3.77, 2.42], [10.16, 7.53, 6.07], [6.51, 7.61, 1.29], [8.38, 0.14, 7.84], [0.33, 0.98, 10.48], [3.12, 4.02, 3.33], [3.72, 8.54, 6.01], [1.18, 8.86, 6.9], [3.97, 7.97, 0.37], [10.33, 0.87, 2.7], [2.92, 0.28, 6.66], [6.87, 4.95, 9.2], [7.03, 2.81, 5.83], [10.7, 6.25, 1.53], [9.8, 8.78, 0.97], [2.31, 3.63, 8.81], [5.86, 7.9, 7.3], [0.92, 5.98, 9.74], [5.09, 9.97, 1.49], [7.67, 4.83, 0.93], [0.74, 8.57, 2.66], [10.65, 9.89, 4.68], [5.71, 10.11, 4.09], [5.28, 5.3, 2.39], [10.18, 3.39, 7.34], [9.03, 5.3, 4.79], [3.27, 9.05, 3.53], [1.55, 8.02, 0.39], [10.08, 3.56, 10.31], [0.89, 5.52, 4.19], [6.14, 2.74, 10.72], [9.62, 2.66, 4.91], [1.91, 9.95, 9.46], [4.11, 4.96, 10.59], [1.55, 2.91, 1.61], [2.28, 0.13, 1.15], [2.69, 6.03, 1.87], [1.35, 2.91, 5.18], [9.32, 6.35, 8.53]], "Si": [[1.87, 0.44, 10.38], [0.24, 7.78, 1.29], [3.79, 5.46, 2.99]]}}, "density": {"method": "The volume that VASP's r²SCAN+rVV10 gave after the learned potential's quench.", "known_error": "It was 4% from the measured density (root mean square) in 45 oxide glasses and dense films.", "g_per_cm3": 8.3}, "thermal_conductivity": {"method": "Calculated by the harmonic theory of Allen and Feldman, in r²SCAN+rVV10 without spin, by our plane-wave PAW DFT code. That relaxed the cell's atoms again at its volume, to 0.003 eV/Å, and found its force constants by perturbation theory, at 500 eV and Γ. They were interpolated to 4×4×4 wavevectors, with the long-ranged forces of the Born charges. A mode's diffusivity sums its couplings to the others by the heat flux, and we gave that sum's delta function a Gaussian's standard deviation of 1.2 meV, which is four spacings of the lower half of the modes. The modes have Bose–Einstein statistics, and the structure is frozen at every temperature. Anharmonicity, the long free paths of sound waves, any electrons' heat and a film's interfaces are left out.", "known_error": "It usually reads low, and it failed its check on films. For about 55 bulk oxide glasses at room temperature, it gave a median 0.8 of the measured value, and 0.65 to 1.1 for eight in ten. About a quarter of those were measured as diffusivities, which we multiplied by our own heat capacities. For 19 oxide and nitride films the median was 0.8 too, but that range was 0.5 to 1.6, and it predicted the changes between one laboratory's films no better than assuming none. In–Zn and In–Ga–Zn oxides read 0.45 to 0.75, and no oxide of Hf or Zr could be checked. Other temperatures are nearly unchecked, and the cold values can be much lower still, as Si₃N₄'s was at 100 K.", "cautions": ["Some of these results are doubtful; see the notes after them."], "at_300_k_w_per_m_k": 0.754, "along_x_y_and_z_at_300_k_w_per_m_k": [0.756, 0.792, 0.714], "by_temperature_w_per_m_k": {"100 K": 0.388, "150 K": 0.523, "200 K": 0.625, "250 K": 0.7, "300 K": 0.754, "400 K": 0.821, "500 K": 0.859, "600 K": 0.881}, "notes_on_the_results": {"cautions": ["In this cell, some interpolated modes away from Γ are imaginary, and are left out."]}}, "dielectric_response": {"method": "Perturbation theory in r²SCAN+rVV10 by our DFT code, on a shifted 2×2×2 mesh, with the ions' part from the harmonic modes at Γ. One soft mode can dominate that part in a cell.", "known_error": "These weren't themselves checked against measurements. In 356 oxide cells both constants were a median 2% above those of a method in VASP, whose static constant erred by about 25% against measured oxides. That one was 1.6 to 1.8 times too high for five of nine films with much La or Zr, and only 0.4 to 0.6 of the four highest measured constants, those of Nb₂O₅, SrTa₂O₆, LaLuO₃ and a bismuth borate.", "electronic_dielectric_constant": 4.09, "static_dielectric_constant": 21.2, "mean_born_charges_e": {"Hf": 4.88, "La": 4.35, "O": -2.42, "Si": 3.54}}, "run_times": ["r²SCAN+rVV10 relaxation, perturbation theory with a field and Allen–Feldman sums in our DFT code (97 atoms): 880 s on 16 vCPUs (AMD EPYC)."]}